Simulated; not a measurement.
{"material": "amorphous SiO₂/largely crystalline HfO₂ with an oxide layer of 75% Nd and 25% Dy", "family": "dipole layers between amorphous silica and largely crystalline hafnia", "design": {"dopant": "Dy", "codopant": "Nd", "share": 75}, "added_cations_1e14_per_cm2": {"Dy": 1.81, "Nd": 5.44}, "method": "Learned potentials made this structure. NEP89 quenched the two films, and PET-MAD relaxed them, and then, with every mass set to 25 u, melted the middle of the stack at 5000 K, held it at 3200 K for 4.5 ps, cooled it to 1400 K in 9 ps and then to 100 K, and relaxed it. r²SCAN in our DFT code at 500 eV (PAW, Γ point, dipole correction) then relaxed it for up to 12 steps, towards 0.12 eV/Å. Atoms tagged 0 stayed where the potentials put them, and those tagged 2 moved as one body. The undoped stacks' and crystalline oxides' values were calculated beforehand in our DFT code, with the same PAW files. A threshold shift is the vacuum step of a blank, which is the same stack with a layer of HfO₂, less this stack's. The learned potential is poor for open 4f shells, so it melted Y in place of Dy, and only the DFT relaxation tells the two apart. There Dy is trivalent, with its 4f electrons held in the core, so their levels are left out of the gap. The learned potential is poor for open 4f shells, so it melted La in place of Nd, and only the DFT relaxation tells the two apart. There Nd is trivalent, with its 4f electrons held in the core, so their levels are left out of the gap.", "check_against_measurements": "This method missed its check: for six elements, differences between mean shifts were 0.32 V off, where 0.25 was allowed and predicting no change gives 0.44. That supports a large change's direction, and not its size. The other quantities are unchecked. Measured with Dy alone, in other stacks: about −0.25 V from a 1 nm cap, of which an unknown share reached the interface (Van Elshocht et al., Journal of Vacuum Science and Technology B 27, 209, 2009). No measured shift was compared for Nd.", "limits": "There is no silicon channel, gate metal or fixed charge, and the layer was put at the interface by hand. The potentials have no explicit long-range electrostatics. PET-MAD's energies favour large dipoles more than r²SCAN's do, so it probably exaggerates differences between layers. The slab's free faces can set its gap. The melt's height is fixed by an assumed volume for each oxide, which the added thickness mostly repeats.", "note": "This is one small glass. Its step scatters from glass to glass by 0.6 to 1.2 V, depending on the layer, so only the mean of many is a prediction. A state's shares are as our DFT code divides it among the atoms, and another division would give other shares.", "caution": "Some of these results are doubtful; see the notes after them.", "zero_of_the_shifts": "The blank only adds HfO₂ to HfO₂, which should shift nothing, yet its vacuum step lies 0.26 ± 0.05 V from that of the stack with no layer, for an unknown cause. So the zero of these shifts is unsure by about that much, and those from the blank were mostly more negative than the measured ones.", "threshold_shift_of_all_cells_V": {"mean": -0.584, "standard_error": 0.072, "cells": 128, "mean_from_the_stack_with_no_layer": -0.319}, "r2SCAN": {"vacuum_step_hafnia_less_silica_eV": -2.324, "slab_gap_eV": 3.523, "highest_filled_state_shares": {"O": 0.95, "Si": 0.03, "Hf": 0.0, "Nd": 0.02, "Dy": 0.0}, "lowest_empty_state_shares": {"O": 0.39, "Si": 0.0, "Hf": 0.6, "Nd": 0.0, "Dy": 0.0}, "threshold_shift_V": 1.297, "largest_force_left_eV_per_angstrom": 1.106, "dopants": {"Dy": {"effective_coordination_number": 4.33, "oxygen_bond_angstrom": 2.249, "share_of_its_oxygens_on_Si": 0.78, "share_of_its_oxygens_on_Hf": 0.44}, "Nd": {"effective_coordination_number": 5.88, "oxygen_bond_angstrom": 2.421, "share_of_its_oxygens_on_Si": 0.5, "share_of_its_oxygens_on_Hf": 0.56}}, "Si_O_Si_bridges": 40, "oxygens_on_one_Si": 17, "O_O_bonds": 0}, "structure_from_the_learned_potentials": {"cell_angstrom": [10.5, 10.5, 29.0], "elements": "O Si O Si O O O O O O Si O Si O O O O Si O Si O O O Si O O Si O O O O Si Si Si O O Si O Si O O O O O O O Si Si Si O Si O Si Si O Si O O O O Si O Si Si O O O O O O Si O O Hf O O O O O O O Hf O O Hf O O Hf Hf Hf Hf O O O O O Hf O O O O O Hf O Hf Hf Hf O Hf O Hf Hf O O O Hf O Hf Hf O O O O Hf O O O O O O Hf O O Hf O O Hf O O Hf Hf O O O Nd O O O O O O Nd Nd O O Dy Nd Nd Nd Dy O O O O", "tags": "10001100010110110101101110011001111100011100111000100111100001000000010011211212221112221112221121211221212112211211211221221222211222112112221111111111111111111111", "positions_angstrom": [[0.016, 2.874, 12.142], [8.499, 0.38, 6.266], [6.005, 5.307, 7.858], [9.253, 5.872, 6.801], [6.994, 2.243, 12.065], [6.988, 3.888, 9.785], [2.183, 1.842, 8.047], [8.112, 10.235, 7.709], [0.698, 2.908, 6.126], [6.868, 8.749, 8.99], [9.8, 2.844, 6.973], [0.778, 5.58, 11.735], [1.02, 2.245, 9.082], [5.594, 0.103, 7.24], [8.207, 5.148, 15.62], [8.999, 1.022, 10.945], [1.512, 9.627, 7.715], [5.514, 9.777, 12.489], [10.091, 1.973, 8.31], [8.164, 7.705, 9.295], [4.377, 4.138, 9.561], [7.318, 10.379, 5.254], [6.621, 0.926, 9.648], [4.76, 5.512, 12.682], [6.991, 10.135, 11.886], [7.854, 5.862, 5.968], [1.434, 7.113, 5.952], [2.111, 8.319, 12.119], [2.875, 8.024, 9.648], [1.994, 0.681, 5.686], [9.397, 4.352, 7.34], [0.653, 0.295, 14.243], [10.464, 1.368, 11.496], [10.228, 4.492, 12.204], [0.399, 0.261, 12.588], [4.591, 9.153, 11.295], [5.011, 2.874, 6.051], [5.503, 6.865, 5.751], [4.252, 7.87, 5.758], [5.801, 8.666, 13.616], [0.491, 9.208, 14.532], [1.068, 1.228, 10.344], [9.069, 6.907, 8.064], [4.816, 9.271, 5.043], [9.272, 8.315, 10.294], [4.023, 6.587, 11.619], [7.332, 5.066, 10.852], [2.5, 8.381, 8.107], [2.096, 2.129, 6.442], [8.59, 2.023, 6.244], [3.387, 8.106, 11.222], [5.71, 4.23, 5.47], [5.738, 3.947, 8.734], [9.488, 5.854, 14.852], [8.864, 7.062, 13.953], [7.378, 1.014, 11.114], [8.717, 4.66, 11.617], [1.685, 7.072, 7.571], [0.053, 6.23, 5.833], [9.991, 10.393, 5.96], [1.025, 9.971, 6.185], [6.259, 5.177, 12.103], [6.66, 10.376, 8.421], [6.28, 5.552, 6.257], [3.852, 8.416, 7.225], [5.303, 1.534, 5.169], [3.381, 3.003, 6.017], [5.571, 2.79, 7.596], [1.128, 8.597, 5.357], [1.19, 3.738, 9.599], [5.718, 0.02, 5.616], [2.946, 6.941, 5.266], [7.903, 10.443, 20.276], [2.682, 0.982, 16.538], [6.223, 9.156, 22.138], [6.064, 5.505, 17.935], [1.023, 5.108, 20.343], [6.22, 3.91, 22.139], [4.517, 0.113, 16.317], [7.973, 3.583, 23.95], [7.973, 8.835, 23.95], [4.471, 5.024, 22.432], [4.794, 7.717, 16.612], [1.089, 7.459, 19.21], [9.765, 1.365, 19.874], [9.722, 9.158, 22.134], [0.979, 1.141, 23.897], [7.971, 10.272, 22.424], [2.691, 6.371, 19.8], [2.526, 0.892, 19.794], [5.713, 1.742, 16.519], [9.725, 1.183, 21.943], [4.473, 1.141, 23.897], [2.719, 3.911, 22.14], [10.028, 5.036, 18.334], [4.497, 0.33, 20.208], [4.473, 10.271, 22.425], [2.85, 10.051, 18.18], [0.97, 3.581, 23.957], [6.338, 0.122, 18.09], [4.081, 7.668, 19.33], [6.222, 6.434, 21.948], [2.721, 7.687, 23.529], [2.427, 2.162, 18.182], [2.721, 2.434, 23.524], [1.084, 3.746, 18.668], [9.722, 2.437, 23.525], [10.077, 2.466, 17.908], [8.006, 9.315, 18.473], [0.967, 8.834, 23.951], [0.972, 5.022, 22.432], [9.898, 6.41, 19.758], [6.417, 8.209, 18.983], [2.724, 1.188, 21.937], [0.923, 10.417, 20.353], [4.704, 9.108, 17.988], [4.468, 3.581, 23.953], [6.018, 6.39, 19.746], [9.417, 0.914, 16.599], [9.725, 3.906, 22.138], [7.965, 1.144, 23.894], [8.037, 2.476, 19.783], [0.978, 6.394, 23.901], [0.971, 10.274, 22.424], [7.91, 5.574, 20.143], [2.726, 6.437, 21.945], [2.72, 9.162, 22.142], [9.721, 6.433, 21.947], [7.974, 6.393, 23.903], [0.969, 2.459, 20.18], [6.331, 1.338, 19.787], [6.22, 1.184, 21.938], [4.473, 8.831, 23.95], [6.223, 7.685, 23.529], [0.833, 0.223, 16.467], [9.68, 10.477, 18.447], [9.722, 7.69, 23.526], [4.452, 5.249, 20.336], [3.778, 2.668, 16.012], [6.22, 2.436, 23.522], [7.974, 5.023, 22.43], [4.472, 6.391, 23.907], [2.568, 5.12, 18.149], [5.711, 2.642, 18.302], [6.736, 7.513, 15.081], [0.196, 6.376, 15.772], [9.982, 4.626, 13.843], [7.426, 6.479, 10.126], [3.743, 4.228, 12.517], [9.079, 7.654, 18.422], [4.946, 5.884, 14.256], [7.973, 4.069, 17.903], [7.964, 2.993, 13.921], [9.836, 1.272, 14.645], [2.092, 1.113, 14.475], [2.671, 4.903, 10.51], [0.463, 8.323, 16.884], [4.291, 5.251, 16.55], [10.381, 8.15, 12.249], [3.968, 2.325, 13.699], [7.762, 2.075, 16.377], [5.883, 2.811, 14.784], [8.398, 9.578, 16.479], [4.771, 0.57, 13.053]]}, "structure_after_r2SCAN": {"cell_angstrom": [10.5, 10.5, 29.0], "elements": "O Si O Si O O O O O O Si O Si O O O O Si O Si O O O Si O O Si O O O O Si Si Si O O Si O Si O O O O O O O Si Si Si O Si O Si Si O Si O O O O Si O Si Si O O O O O O Si O O Hf O O O O O O O Hf O O Hf O O Hf Hf Hf Hf O O O O O Hf O O O O O Hf O Hf Hf Hf O Hf O Hf Hf O O O Hf O Hf Hf O O O O Hf O O O O O O Hf O O Hf O O Hf O O Hf Hf O O O Nd O O O O O O Nd Nd O O Dy Nd Nd Nd Dy O O O O", "tags": "10001100010110110101101110011001111100011100111000100111100001000000010011211212221112221112221121211221212112211211211221221222211222112112221111111111111111111111", "positions_angstrom": [[0.101, 2.68, 12.11], [8.499, 0.38, 6.266], [6.005, 5.307, 7.858], [9.253, 5.872, 6.801], [6.446, 2.293, 11.941], [7.011, 3.856, 9.729], [2.183, 1.842, 8.047], [8.112, 10.235, 7.709], [0.698, 2.908, 6.126], [6.861, 8.742, 9.001], [9.8, 2.844, 6.973], [0.628, 5.426, 11.778], [1.011, 2.176, 9.092], [5.594, 0.103, 7.24], [7.899, 4.906, 15.44], [8.71, 1.29, 10.924], [1.512, 9.627, 7.715], [5.443, 9.828, 12.78], [10.091, 1.973, 8.31], [8.173, 7.714, 9.294], [4.367, 4.21, 9.546], [7.318, 10.379, 5.254], [6.452, 0.924, 9.606], [4.707, 5.497, 12.505], [6.774, 10.25, 11.927], [7.854, 5.862, 5.968], [1.434, 7.113, 5.952], [1.955, 8.028, 12.065], [2.942, 8.143, 9.654], [1.994, 0.681, 5.686], [9.397, 4.352, 7.34], [0.178, 0.019, 13.978], [10.249, 1.226, 11.383], [10.162, 4.246, 12.234], [-0.008, -0.065, 12.314], [4.238, 9.459, 11.691], [5.011, 2.874, 6.051], [5.503, 6.865, 5.751], [4.252, 7.87, 5.758], [5.827, 8.551, 13.628], [0.061, 8.906, 14.258], [0.916, 1.076, 10.276], [9.069, 6.907, 8.064], [4.816, 9.271, 5.043], [9.262, 8.375, 10.252], [4.127, 6.692, 11.498], [7.349, 4.997, 10.825], [2.5, 8.381, 8.107], [2.096, 2.129, 6.442], [8.59, 2.023, 6.244], [3.314, 8.162, 11.282], [5.71, 4.23, 5.47], [5.738, 3.947, 8.734], [9.248, 5.601, 14.759], [8.63, 6.73, 13.773], [7.105, 1.101, 11.091], [8.632, 4.384, 11.645], [1.685, 7.072, 7.571], [0.053, 6.23, 5.833], [9.991, 10.393, 5.96], [1.025, 9.971, 6.185], [6.229, 5.086, 12.044], [6.66, 10.376, 8.421], [6.28, 5.552, 6.257], [3.852, 8.416, 7.225], [5.303, 1.534, 5.169], [3.381, 3.003, 6.017], [5.571, 2.79, 7.596], [1.128, 8.597, 5.357], [1.248, 3.636, 9.683], [5.718, 0.02, 5.616], [2.946, 6.941, 5.266], [7.358, 10.066, 19.81], [2.153, 0.649, 16.073], [5.615, 8.737, 21.646], [5.568, 5.136, 17.483], [0.451, 4.674, 19.854], [5.612, 3.49, 21.647], [3.933, -0.206, 16.092], [7.365, 3.164, 23.458], [7.365, 8.416, 23.459], [3.863, 4.605, 21.941], [4.41, 7.409, 16.303], [0.526, 7.044, 18.792], [9.176, 0.968, 19.376], [9.114, 8.739, 21.643], [0.371, 0.722, 23.406], [7.363, 9.853, 21.933], [2.135, 5.911, 19.289], [1.904, 0.446, 19.284], [5.167, 1.417, 15.894], [9.117, 0.764, 21.452], [3.865, 0.722, 23.405], [2.111, 3.492, 21.648], [9.419, 4.592, 17.896], [3.895, -0.108, 19.659], [3.865, 9.852, 21.934], [2.099, 9.555, 17.68], [0.362, 3.162, 23.466], [5.856, -0.264, 17.627], [3.51, 7.263, 18.931], [5.614, 6.015, 21.456], [2.113, 7.268, 23.037], [1.878, 1.773, 17.721], [2.113, 2.015, 23.033], [0.511, 3.359, 18.174], [9.114, 2.018, 23.034], [9.434, 2.063, 17.451], [7.451, 8.931, 18.056], [0.36, 8.415, 23.46], [0.364, 4.603, 21.94], [9.314, 5.986, 19.262], [5.874, 7.867, 18.666], [2.116, 0.768, 21.446], [0.3, 9.996, 19.873], [4.142, 8.765, 17.624], [3.86, 3.162, 23.461], [5.417, 6.013, 19.273], [8.775, 0.565, 16.1], [9.117, 3.487, 21.647], [7.357, 0.725, 23.403], [7.433, 2.074, 19.313], [0.37, 5.975, 23.41], [0.363, 9.855, 21.932], [7.315, 5.149, 19.672], [2.118, 6.018, 21.453], [2.112, 8.743, 21.651], [9.114, 6.014, 21.456], [7.366, 5.974, 23.411], [0.386, 2.038, 19.685], [5.737, 0.944, 19.264], [5.612, 0.765, 21.447], [3.865, 8.412, 23.459], [5.615, 7.266, 23.038], [0.242, 0.044, 15.936], [9.157, 10.069, 17.938], [9.114, 7.27, 23.035], [3.872, 4.816, 19.861], [3.231, 2.31, 15.488], [5.612, 2.017, 23.031], [7.366, 4.604, 21.938], [3.864, 5.972, 23.415], [2.038, 4.667, 17.659], [5.169, 2.216, 17.745], [6.589, 7.214, 15.056], [-0.111, 6.196, 15.698], [9.807, 4.306, 13.864], [7.546, 6.438, 10.183], [3.601, 4.281, 12.318], [8.544, 7.287, 17.965], [4.797, 5.868, 14.062], [7.362, 3.651, 17.523], [7.467, 3.101, 13.736], [9.311, 1.026, 14.215], [1.671, 0.816, 14.034], [2.598, 5.047, 10.373], [0.03, 8.207, 16.721], [3.927, 4.817, 16.004], [10.231, 7.807, 12.196], [3.544, 2.228, 13.303], [7.189, 1.792, 15.802], [5.288, 3.198, 14.716], [7.806, 9.192, 16.033], [4.975, 0.583, 13.804]]}, "notes_on_the_results": {"known_limit": "Where our DFT code holds a lanthanide's 4f shell in the core, it uses pslibrary's PAW files with an added f projector. That projector was set by agreement with VASP, so a repeat in VASP isn't wholly independent. "}, "run_times": ["melt and quench of 2 cells with the learned potential PET-MAD, 64 runs (164 atoms): 2,217 to 6,336 s each on 4 vCPUs (AMD EPYC, Intel Xeon).", "r²SCAN relaxation in our DFT code, 128 runs (164 atoms): 153 to 1,060 s each on 16 vCPUs (AMD EPYC, Intel Xeon).", "HSE06 single point in our DFT code, 4 runs (164 atoms): 430 to 1,171 s each on 16 vCPUs (AMD EPYC, Intel Xeon)."]}